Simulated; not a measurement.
{"formula": "GeO", "space_group": "Pca2_1", "property": "Seebeck coefficient against doping and temperature", "of": {"carriers": "electrons"}, "method": {"name": "Boltzmann equation at a constant relaxation time, on HSE06's bands with spin–orbit coupling, as our own script fitted them to its levels and r²SCAN's", "program": "The DFT code and BoltzTraP2 26.3.1"}, "notes": ["BoltzTraP2 interpolated the bands from 448 k-points that symmetry leaves distinct, and misses further points near the edges by about 1 meV.", "Each mass is that of one parabolic band with as many electrons and the same conductivity or Seebeck coefficient.", "The values without an axis are for grains of all orientations side by side.", "While one sign of carrier conducts, the coefficient depends on how the relaxation time changes with energy, and not on its length. The second set of values has scattering in proportion to the density of states, which in doped crystals missed measurements by more, nearly always falling short, and sometimes had the wrong sign.", "Doping only moves the Fermi level in the static crystal's bands, which is crude at 10²¹ per cm³. Phonon drag and polarons are left out, and whether the crystal can be so doped or so heated isn't calculated.", "The remaining notes are on the crystal's structure and ground state.", "The gap in r²SCAN+rVV10 is typically 20 to 30% too narrow, by our tests."], "caution": "Some of these results are doubtful; see the notes after them.", "structure": {"cell": {"a": 5.054, "b": 5.268, "c": 4.739}, "sites": [["Ge", "4a", 0.0372, 0.22, 0], ["O", "4a", 0.1232, 0.0951, 0.369]], "relaxed_in": "r²SCAN+rVV10", "starting_structure": "a guess, made by putting other elements into another crystal's structure, and relaxing or resizing it with learned potentials"}, "values": {"net_doping_per_cm3": [1e+18, 1e+19, 1e+20, 1e+21], "seebeck_coefficient_microvolt_per_K": {"300 K": [-592, -396, -217, -87], "600 K": [-715, -517, -323, -152], "900 K": [-776, -578, -381, -195]}, "seebeck_coefficient_with_scattering_by_density_of_states_microvolt_per_K": {"300 K": [-499, -304, -131, -46], "600 K": [-621, -424, -235, -92], "900 K": [-695, -497, -303, -137]}, "seebeck_coefficient_by_axis_microvolt_per_K": {"a": {"300 K": [-595, -399, -219, -83], "600 K": [-712, -514, -319, -146], "900 K": [-770, -572, -375, -189]}, "b": {"300 K": [-579, -383, -204, -90], "600 K": [-713, -515, -323, -161], "900 K": [-783, -585, -389, -206]}, "c": {"300 K": [-611, -415, -235, -89], "600 K": [-723, -525, -330, -147], "900 K": [-772, -574, -376, -185]}}, "conductivity_over_relaxation_time_1e18_per_ohm_m_s": {"300 K": [0.031, 0.31, 3.1, 29], "600 K": [0.029, 0.29, 2.9, 28], "900 K": [0.028, 0.28, 2.7, 26]}, "conductivity_over_relaxation_time_by_axis_1e18_per_ohm_m_s": {"a": {"300 K": [0.031, 0.31, 3.1, 29], "600 K": [0.029, 0.29, 2.9, 27], "900 K": [0.027, 0.27, 2.7, 25]}, "b": {"300 K": [0.041, 0.4, 3.8, 33], "600 K": [0.035, 0.35, 3.5, 33], "900 K": [0.034, 0.34, 3.4, 33]}, "c": {"300 K": [0.022, 0.22, 2.3, 25], "600 K": [0.023, 0.23, 2.4, 23], "900 K": [0.022, 0.22, 2.2, 21]}}, "fermi_level_above_the_conduction_band_bottom_eV": {"300 K": [-0.1, -0.04, 0.03, 0.15], "600 K": [-0.28, -0.16, -0.04, 0.12], "900 K": [-0.48, -0.3, -0.12, 0.09]}, "conductivity_mass_in_electron_masses": {"300 K": [0.91, 0.91, 0.92, 0.96], "600 K": [0.96, 0.96, 0.97, 1.0], "900 K": [1.0, 1.0, 1.0, 1.1]}, "seebeck_mass_in_electron_masses": {"300 K": [2.1, 2.2, 2.4, 3.1], "600 K": [2.8, 2.8, 2.8, 3.1], "900 K": [3.0, 3.0, 3.0, 3.1]}, "highest_power_factor_over_relaxation_time_1e10_W_per_m_K2_s": {"300 K": 23, "600 K": 65, "900 K": 100}, "doping_at_that_power_factor_per_cm3": {"300 K": 8e+20, "600 K": 1e+21, "900 K": 1e+21}, "seebeck_coefficient_at_that_power_factor_microvolt_per_K": {"300 K": -100, "600 K": -152, "900 K": -195}, "gap_of_these_bands_eV": 2.71}, "ground_state": {"method": "r²SCAN+rVV10", "program": "dft", "energy_above_hull_meV_per_atom": 170, "magnetic_order": "none"}, "notes_on_the_results": {"notes": ["The bands are r²SCAN's, corrected by a fit to HSE06's own levels at 57 k-points. Near the edges the fit misses a point that is left out of it by about 2 meV, on average.", "The bands have a gap of 2.71 eV, against a gap of 2.21 eV in r²SCAN with spin–orbit coupling.", "Within 0.3 eV of their bottom, the conduction bands have minima at a point near k = (0, 0.15, 0) (2 valleys), at a point near k = (0.46, 0.47, 0.33) (2 valleys, with one spin, 0.07 eV higher), at a point near k = (0.5, 0.44, 0.32) (4 valleys, with one spin, 0.08 eV higher), at a point near k = (0.5, 0.5, 0.32) (2 valleys, with one spin, 0.11 eV higher) and further off at other points. Here k is in the reciprocal axes of the conventional cell. Valleys with a barrier of under 15 meV between them count as one. Where the coupling parts the spins, a valley that is named for a point may lie beside it.", "The highest power factor is sought among the dopings of 10¹⁷ to 10²¹ per cm³ that give the coefficient the carriers' own sign, and leave the Fermi level within 0.5 eV of the gap. At 600 and 900 K it is still rising at one of those limits."], "on_the_method": {"known_error": "In our only tests with gaps over 1 eV in r²SCAN, on three oxides and TiCoSb, whose gaps reach 2.2 eV, it fell short of all 14 measured coefficients, typically by a third."}}, "run_times": {"this_property": ["r²SCAN single point, 2 runs (8 atoms): 8 s (96 k-points) and 16 s (300 k-points) on 4 vCPUs (AMD EPYC).", "r²SCAN single point with band energies, 2 runs (8 atoms, 96 k-points): 10 s (bands at 21 k-points) and 19 s (bands at 114 k-points) on 4 vCPUs (AMD EPYC).", "r²SCAN+SOC single point with band energies, 5 runs (8 atoms, 96 k-points): from 19 s (bands at 63 k-points) to 28 s (bands at 121 k-points) on 16 vCPUs (AMD EPYC), summing to 1.9 min.", "r²SCAN+SOC single point with band energies, 2 runs (8 atoms, 96 k-points): 31 s (bands at 12 k-points) and 37 s (bands at 9 k-points) on 4 vCPUs (AMD EPYC).", "Gaussian-process model of a hybrid's correction to the bands, 3 runs: 3 to 4 s each on 4 vCPUs (AMD EPYC), summing to 10 s.", "HSE06+SOC single point with band energies, 2 runs (8 atoms, 36 k-points, light settings): 1.7 min (bands at 20 k-points) and 1.9 min (bands at 25 k-points) on 16 vCPUs (AMD EPYC).", "BoltzTraP2, band interpolation and Boltzmann transport (8 atoms, 12 bands, 448 irreducible k-points): 10 s on 4 vCPUs (AMD EPYC).", "BoltzTraP2, band interpolation and search for valleys (8 atoms, 12 bands, 448 irreducible k-points): 6 s on 4 vCPUs (AMD EPYC).", "Together these used 98 vCPU-minutes."]}}